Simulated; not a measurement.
{"formula": "Ca3GeS4", "space_group": "Pmm2", "property": "piezoelectric response", "method": {"name": "r²SCAN, from the Berry phases and stresses of strained cells, the Born charges and the vibrations at Γ, at 0 K", "program": "dft", "known_error": "In our tests of r²SCAN on three crystals like wurtzite, d₃₃ was 2 to 20% from the measured one, and a soft crystal's coefficients, or those whose electrons' and atoms' parts largely cancel, can be much further off."}, "notes": ["The coefficients are the independent ones of one domain, in Voigt's notation, with x along a and y in the plane of a and b. e is for a held strain, and d for a free crystal. Both change sign in the inverted crystal.", "The remaining notes are on the crystal's structure and ground state.", "The gap in r²SCAN is typically 20 to 30% too narrow, by our tests."], "structure": {"cell": {"a": 3.962, "b": 11.329, "c": 4.04}, "sites": [["Ca", "1a", 0, 0, 0], ["Ca", "2h", 0.5, 0.2525, 0.4954], ["Ge", "1b", 0, 0.5, 0.0275], ["S", "1c", 0.5, 0, 0.4998], ["S", "1d", 0.5, 0.5, 0.415], ["S", "2g", 0, 0.2529, 0.9978]], "relaxed_in": "r²SCAN", "starting_structure": "a calculated one from the Open Quantum Materials Database"}, "values": {"largest_longitudinal_e_C_per_m2": 1.28, "largest_longitudinal_d_pC_per_N": 11.9, "largest_shear_d_pC_per_N": 31.2, "size_of_hydrostatic_d_pC_per_N": 2.7, "largest_longitudinal_g_mV_m_per_N": 38.9, "largest_thickness_coupling_k2_percent": 2.8, "largest_shear_thickness_coupling_k2_percent": 6.7, "largest_clamped_film_e31f_C_per_m2": 1.3, "largest_harvesting_figure_GPa": 3.9, "e_C_per_m2": {"e15": 1.61, "e24": 0.41, "e31": -0.1, "e32": 0.17, "e33": 0.35}, "d_pC_per_N": {"d15": 31.2, "d24": 15.5, "d31": -2.8, "d32": 1.1, "d33": 4.4}, "elastic_constants_GPa": {"C11": 115, "C12": 22.2, "C13": 44.8, "C22": 133, "C23": 19.7, "C33": 104, "C44": 26.4, "C55": 51.8, "C66": 29.7}}, "ground_state": {"method": "r²SCAN", "program": "dft", "energy_above_hull_meV_per_atom": 61, "magnetic_order": "none"}, "notes_on_the_results": {"notes": ["The longitudinal e is largest in size along (x, y, z) = (0.79, 0.00, 0.61), at +1.28 C/m². Of that, −0.36 comes from the electrons with the atoms held, and +1.64 from the atoms' shifts, to which the vibration at 61 cm⁻¹ (55% Ge and 43% S, by kinetic energy) gives +1.39.", "A plate's most nearly longitudinal thickness vibration has a coupling k² of up to 2.8%, with the plate's normal along (x, y, z) = (0.65, 0.00, 0.76). Along it, the static permittivity with the cell held is 40.8, and the stiffness against stretching is 128 GPa. A shear thickness vibration's k² is up to 6.7%, with the normal along a. Its motion is along (x, y, z) = (0.00, 0.00, 1.00), with an e of 1.61 C/m² in size and a stiffness at zero field of 51.8 GPa. The static permittivity along that normal is 79.5.", "In a film that its substrate holds in the plane, the transverse coefficient e₃₁,f, which is the charge on its faces for a stretch in the plane, is up to 1.30 C/m² in size, with the film's normal along (x, y, z) = (0.75, 0.00, 0.66). With that normal, e₃₁,f is −1.30 C/m² for a stretch along (x, y, z) = (−0.66, 0.00, 0.75), against −0.08 for one across that. Of the −1.30, +0.27 comes from the electrons with the atoms held, and −1.57 from the atoms' shifts, which follow the vibration at 61 cm⁻¹ (55% Ge and 43% S, by kinetic energy). The harvesting figure e₃₁,f²/ε is up to 3.9 GPa, with the normal along (x, y, z) = (0.68, 0.00, 0.73), where e₃₁,f is 1.25 C/m² in size and the film's relative permittivity is 45.0.", "In size, the largest longitudinal d is 11.9 pC/N, along (x, y, z) = (0.78, 0.00, 0.63). The largest voltage coefficient g of a plate with electrodes on its faces, which is d over the free crystal's permittivity, both along its normal, is 38.9 mV m/N, along c. The largest shear coefficient of any cut is 31.2 pC/N in size, with the field along a, and the shear in a plane that contains the field. The hydrostatic coefficient, which is the polarisation that an equal pressure on all sides gives, is 2.7 pC/N in size. For a field along the polar axis, in whichever sense gives the larger result, the least of the three principal strain coefficients is −2.8 pC/N."]}, "run_times": {"this_property": ["r²SCAN DFPT Γ-point phonons, permittivity and Born charges with their ground state (8 atoms, 120 k-points, 360-point k-mesh for the density and further k-points of its own for the field's response): 68 s on 16 vCPUs (Intel Xeon).", "r²SCAN DFPT Γ-point phonons with their ground state (8 atoms, 486 k-points): 54 s on 16 vCPUs (Intel Xeon).", "r²SCAN single point with Berry-phase polarisation, 7 runs (8 atoms, 216 k-points): 12 to 15 s each on 4 vCPUs (AMD EPYC), summing to 97 s.", "Together these used 39 vCPU-minutes."]}}